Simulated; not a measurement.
{"formula": "CsHgScTe3", "space_group": "Cmcm", "property": "relaxed structure and formation energy", "method": {"name": "r²SCAN+rVV10", "program": "dft"}, "notes": ["A learned potential took the relaxation's first steps, and DFT finished it. No distortion of lower symmetry was looked for, except any that an order of spins or orbitals brings, so the crystal may be unstable against one.", "The values with spin–orbit coupling rest on a further run, with no atom moved. All the others leave it out.", "The hull is built from a list of measured and predicted phases of these elements, in the same method. Most of those were relaxed by a learned potential and then loosely by DFT, which in a few left the potential's cell as it was.", "In our tests the cohesive energies of 22 transition metals missed by 0.4 eV per atom on average, and a compound carries its elements' errors in proportion.", "A label such as Te1 counts that element's sites, in the structure's order.", "Our list of phases has no other structure of this formula, so none was compared.", "Without spin–orbit coupling, a narrow gap in r²SCAN+rVV10 of a compound of Sb, Te, Hg or Tl can be too wide as well as too narrow.", "With spin–orbit coupling a gap in r²SCAN+rVV10 is usually too narrow, so it needn't be nearer the real one than the gap without."], "values": {"formation_energy_eV_per_atom": -1.055, "energy_above_hull_meV_per_atom": 4, "cohesive_energy_eV_per_atom": 3.26, "band_gap_eV": 1.04, "gap_is_direct": true, "least_direct_gap_eV": 1.04, "density_g_per_cm3": 6.06, "volume_Å3_per_atom": 34.78, "magnetic_order": "none", "formation_energy_with_spin_orbit_eV_per_atom": -1.06, "band_gap_with_spin_orbit_eV": 0.82, "least_direct_gap_with_spin_orbit_eV": 0.82, "dimensions_of_bonding": 3, "is_polar": false, "nearest_neighbours_Å": {"Hg–Te": 2.76, "Sc–Te": 2.99, "Cs–Te": 3.85}, "neighbours": {"Cs": "8 Te (2 at 3.85, 4 at 3.92 and 2 at 3.94 Å)", "Hg": "4 Te (2 at 2.76 and 2 at 2.86 Å) [HgTe₄ tetrahedron, angles 99 to 128°]", "Sc": "6 Te (4 at 2.99 and 2 at 3.06 Å) [ScTe₆ octahedron, angles 84 to 96°]", "Te1": "2 Hg at 2.86 Å, 2 Sc at 3.06 Å and 2 Cs at 3.85 Å", "Te2": "1 Hg at 2.76 Å, 2 Sc at 2.99 Å and 3 Cs (2 at 3.92 and 1 at 3.94 Å)"}, "shortest_distances_of_other_pairs_Å": {"Hg–Sc": 3.69, "Cs–Hg": 3.98}, "lowest_mixture_of_other_formulas": [{"formula": "Cs2Hg3Te4", "space_group": "Ibam", "share_of_atoms": 0.5, "formation_energy_eV_per_atom": -0.629, "structure_is_by_analogy": true}, {"formula": "CsSc3Te5", "space_group": "Pnma", "share_of_atoms": 0.5, "formation_energy_eV_per_atom": -1.49, "structure_is_by_analogy": true}], "energy_above_that_mixture_meV_per_atom": 4}, "structure": {"cell": {"a": 4.349, "b": 16.723, "c": 11.476}, "sites": [["Cs", "4c", 0, 0.2472, 0.25], ["Hg", "4c", 0, 0.5479, 0.25], ["Sc", "4a", 0, 0, 0], ["Te", "4c", 0, 0.9371, 0.25], ["Te", "8f", 0, 0.3798, 0.5339]], "relaxed_in": "r²SCAN+rVV10", "before_relaxation": {"source": "a calculated one, made by putting other elements into a structure from the Materials Project or the Crystallography Open Database and relaxing it with the learned potential PET-OMat", "space_group": "Cmcm", "cell": {"a": 4.417, "b": 17.384, "c": 11.55}, "sites": [["Cs", "4c", 0, 0.2444, 0.25], ["Hg", "4c", 0, 0.544, 0.25], ["Sc", "4a", 0, 0, 0], ["Te", "4c", 0, 0.9365, 0.25], ["Te", "8f", 0, 0.3846, 0.5334]]}}, "notes_on_the_results": {"notes": ["Through its 4 Te, Hg shares edges with 4 Sc, and corners with 2 Hg (Hg–Te–Hg 99°). Through its 6 Te, Sc shares edges with 4 Hg and 2 Sc, and corners with 2 Sc (Sc–Te–Sc 140°). That count leaves out Cs.", "The formation energy is relative to bcc Cs, solid Hg, hcp Sc (ferromagnetic in r²SCAN+rVV10, unlike the real metal; the moments lower that metal by about 40 meV per Sc atom) and trigonal Te.", "No moments survive from a start with parallel spins.", "The band gap is direct, at Γ."], "on_the_method": {"known_error": "On compounds with a large volume per atom in our tests, it missed measured formation enthalpies by 0.06 eV per atom and volumes by 1.7% on average. Its competing phases and elements may have used any of our builds. Put on one zero, their energies agreed within 0.13 meV per atom in nine of ten, but about one magnetic run in fifty ended in another state."}}, "run_times": {"relaxation_and_ground_state": ["The learned potential PET-MAD, first guess at the structure, which DFT may not use (12 atoms): 13 s on 4 vCPUs (Intel Xeon).", "r²SCAN+rVV10 single point, 3 runs (12 atoms): from 25 s (20 k-points) to 41 s (120 k-points) on 4 vCPUs (Intel Xeon), summing to 1.8 min.", "r²SCAN+rVV10 relaxation (12 atoms, 24 k-points, 8 steps): 55 s on 4 vCPUs (Intel Xeon).", "r²SCAN+rVV10 single point with band energies (12 atoms, 24 k-points, bands at 49 k-points): 17 s on 16 vCPUs (Intel Xeon).", "r²SCAN+rVV10 single point with band energies (12 atoms, 24 k-points, bands at 4 k-points): 23 s on 4 vCPUs (Intel Xeon).", "r²SCAN+rVV10+SOC single point with band energies, 2 runs (12 atoms, 20 k-points): 22 s (bands at 7 k-points) and 23 s (with a search for the band edges over many further k-points) on 16 vCPUs (Intel Xeon).", "Together these used 30 vCPU-minutes."]}}